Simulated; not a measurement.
{"formula": "Ag3NbS4", "space_group": "P-43m", "property": "lattice thermal conductivity", "of": {"temperature_K": 300}, "method": {"name": "the phonons' Boltzmann equation with three-phonon, four-phonon and isotope scattering, and wave-like tunnelling between branches, on forces from r²SCAN+rVV10", "program": "Our DFT code, phono3py 4.13 and FourPhonon 1.3, with our own scripts for the force constants", "known_error": "In our test of r²SCAN near 300 K on 44 crystals that are bonded in three dimensions, it lay typically 13% above single crystals' measured values and 50% above polycrystals', and one in ten was off by a factor of 2."}, "notes": ["The crystal is taken as perfectly ordered, and any mixing of its elements on one kind of site, as in a solid solution, would usually lower the conductivity, and greatly if their masses differ widely.", "The conductivity is a mean over directions, for the perfect lattice as it is at 0 K, whether or not that survives to this temperature.", "The force constants were fitted to the forces in 78 randomly displaced supercells, with Born charges found by perturbation theory in our DFT code with r²SCAN.", "The strongest bonds set the cubic forces' share, which says little of a loosely held atom.", "The carriers' medians are weighted by the heat that each mode carries, and that of the free path needn't be the product of the other two. These medians follow whichever modes still carry the heat, so more scattering can raise them.", "Branches are counted from the lowest at each wavevector.", "The phonons' mesh has 1,331 wavevectors, and a listed mode's share of the heat is that of all its equivalent wavevectors together. The modes nearest Γ also stand for the longer waves that the mesh misses, so their shares, and those of the lowest frequencies, depend on the mesh. The four-phonon rates are sampled at random, so the lifetime and share of a mode that is scattered mostly that way can be far off.", "Tunnelling between branches is in the conductivity, and is left out of the shares of the heat and of the medians.", "Wavevectors q are in the reciprocal axes of the conventional cell.", "The remaining notes are on the crystal's structure and ground state.", "r²SCAN+rVV10 puts Cu's and Ag's filled d levels too high, so such a compound's gap is typically 0.6 to 1.1 eV too narrow, and can close."], "caution": "Some of these results are doubtful; see the notes after them.", "values": {"conductivity_W_per_m_K": 2.1, "isotopically_pure_conductivity_W_per_m_K": 2.1, "conductivity_in_100_nm_grains_W_per_m_K": 1.2, "frequency_below_which_heat_is_carried_in_100_nm_grains_cm-1": {"50%": 25, "90%": 53}, "percent_of_heat_by_the_lowest_three_branches_in_100_nm_grains": 81, "lattice_thermal_diffusivity_mm2_per_s": 1.5, "isochoric_heat_capacity_MJ_per_m3_K": 1.41, "heat_carriers": {"median_free_path_nm": 72, "median_speed_km_per_s": 1.5, "median_lifetime_ps": 37, "percent_of_heat_capacity_that_carries_half_the_heat": 0.55}, "frequency_below_which_heat_is_carried_cm-1": {"50%": 22, "90%": 45}, "percent_of_heat_by_frequency_cm-1": {"0 to 10": 15, "10 to 20": 23, "20 to 30": 44, "30 to 40": 7, "40 to 50": 4, "50 to 60": 5, "over 60": 3}, "percent_of_heat_by_branch": {"1": 32, "2": 35, "3": 21, "4": 4, "5": 3, "6": 3, "7 to 24": 1}, "modes_that_carry_the_most_heat": [{"branch": 3, "at": "q = (1/11, 1/11, 0)", "equivalent_wavevectors": 12, "frequency_cm-1": 22, "speed_km_per_s": 2.9, "lifetime_ps": 64, "percent_of_heat": 7.3}, {"branch": 3, "at": "q = (1/11, 0, 0)", "equivalent_wavevectors": 6, "frequency_cm-1": 19, "speed_km_per_s": 3.6, "lifetime_ps": 61, "percent_of_heat": 6.1}, {"branch": 1, "at": "q = (1/11, 0, 0)", "equivalent_wavevectors": 6, "frequency_cm-1": 6, "speed_km_per_s": 1.2, "lifetime_ps": 470, "percent_of_heat": 5.3}, {"branch": 2, "at": "q = (1/11, 0, 0)", "equivalent_wavevectors": 6, "frequency_cm-1": 6, "speed_km_per_s": 1.2, "lifetime_ps": 470, "percent_of_heat": 5.3}, {"branch": 2, "at": "q = (2/11, 1/11, 0)", "equivalent_wavevectors": 24, "frequency_cm-1": 21, "speed_km_per_s": 2.5, "lifetime_ps": 38, "percent_of_heat": 5.0}, {"branch": 1, "at": "q = (1/11, 1/11, 0)", "equivalent_wavevectors": 12, "frequency_cm-1": 9, "speed_km_per_s": 1.2, "lifetime_ps": 240, "percent_of_heat": 4.8}, {"branch": 2, "at": "q = (1/11, 1/11, 0)", "equivalent_wavevectors": 12, "frequency_cm-1": 17, "speed_km_per_s": 2.2, "lifetime_ps": 57, "percent_of_heat": 3.7}, {"branch": 3, "at": "q = (1/11, 1/11, 1/11)", "equivalent_wavevectors": 8, "frequency_cm-1": 25, "speed_km_per_s": 2.6, "lifetime_ps": 57, "percent_of_heat": 3.4}], "heat_capacity_weighted_anharmonic_linewidth_percent_of_frequency": 3.5, "cubic_forces_at_classical_thermal_displacements_percent_of_harmonic": 19, "four_phonon_percent_of_heat_carrying_phonons_scattering": 38, "tunnelling_percent_of_conductivity": 5}, "structure": {"cell": {"a": 5.988}, "sites": [["Ag", "3c", 0, 0.5, 0.5], ["Nb", "1b", 0.5, 0.5, 0.5], ["S", "4e", 0.2741, 0.2741, 0.2741]], "relaxed_in": "r²SCAN+rVV10", "starting_structure": "a calculated one, made by putting other elements into a structure from the Materials Project or the Crystallography Open Database and relaxing it with the learned potential PET-OMat"}, "ground_state": {"method": "r²SCAN+rVV10", "program": "our DFT code", "energy_above_hull_meV_per_atom": 41, "magnetic_order": "none"}, "repeats": [{"of": "the phonons' Boltzmann equation", "report": ["Lattice thermal conductivity at 300 K: 2.14 W/(m K), as a mean over directions. phono3py solved the phonons' Boltzmann equation with three-phonon and isotope scattering, and FourPhonon's rates of four-phonon scattering. The force constants were fitted to the forces of VASP's r²SCAN+rVV10 in 78 randomly displaced supercells, with Born charges found by perturbation theory in our DFT code with r²SCAN. VASP repeated the displaced supercells, on our DFT code's structure, and its restoring forces differ by 0.5%. The whole fit was made again, to its forces alone.", "The heat capacity is 1.41 MJ/(m³ K). In displacements as large as classical thermal motion's, the cubic forces are 19% of the harmonic ones. The strongest bonds set that figure, which says little of a loosely held atom. Over all the modes, most of which carry little heat, the phonons' widths are on average 3.5% of their frequencies. Four-phonon collisions make 36% of the scattering of those that carry the heat.", "Half of the heat is carried by phonons below 22 cm⁻¹, and nine tenths below 44, in a spectrum that reaches 396 and whose widest gap runs from 275 to 381. Half is carried by free paths of over 72 nm, in modes that hold 0.55% of the heat capacity. Half is carried by phonons that are faster than 1.6 km/s, and half by those that live longer than 40 ps. These medians follow whichever modes still carry the heat, so more scattering can raise them.", "It would be 69% higher without four-phonon scattering, the same with one isotope of each element, and 2% lower by relaxation times, which treat every collision as resisting the flow. Tunnelling between modes gives 5% of it, or 0.10 W/(m K), which is left out of the shares of the heat above. Our own correction for the longest sound waves, which phono3py's mesh samples poorly, gives 14% of it. In grains of 100 nm, whose walls scatter every phonon, it is 1.21 W/(m K), or 57% as much. That includes 0.10 W/(m K) of tunnelling, which was calculated again with the walls' scattering added to the modes' widths. Tunnelling isn't calculated again for the mean values without four-phonon scattering and with one isotope of each element, but is held at 0.10 W/(m K).", "Any Born charges are our DFT code's, and the same programs solved the Boltzmann equation for both."], "run_times": {"this_calculation": ["phono3py and FourPhonon, phonon Boltzmann transport with three-phonon scattering and randomly sampled four-phonon processes, after a fit of force constants to given forces (8 atoms, 1,331 three-phonon q-points): 59 s on 16 vCPUs (AMD EPYC)."]}}], "notes_on_the_results": {"notes": ["The conductivity would be 73% higher without four-phonon scattering, and 2% lower in the relaxation-time approximation.", "Our own correction for the longest sound waves, which phono3py's mesh samples poorly, gives 14% of the conductivity.", "The grains' walls are taken to scatter every phonon. The conductivity in grains includes 0.10 W/(m K) of tunnelling, which was calculated again with the walls' scattering added to the modes' widths.", "Tunnelling isn't calculated again for the mean values without four-phonon scattering and with one isotope of each element, but is held at 0.10 W/(m K).", "By the fitted force constants, the lowest optical mode at Γ is 40 cm⁻¹, with 90% of its kinetic energy on Ag; and the lowest mode of the waves that double the cell, at M, is 12 cm⁻¹, with 85% of its kinetic energy on Ag and 15% on S. Under 40 cm⁻¹ the fit can be off by tens of cm⁻¹, and can hide a weak instability. A mode can be low because its atoms are heavy, so these shares needn't show which atom is held most loosely.", "In its harmonic spectrum, by frozen waves, a mode at Γ or on the zone's boundary is too soft, beside the calculation's noise, to be sure of its frequency or that it's real."]}, "run_times": {"this_property": ["Our DFT code, r²SCAN+rVV10 single point, 62 runs: from 6 s (32 atoms, 2×2×2 k-mesh) to 21 s (40 atoms, 18 k-points) on 16 vCPUs, summing to 11 min.", "Our DFT code, r²SCAN+rVV10 single point, 20 runs: from 14 s (24 atoms, 2×2×2 k-mesh) to 21 s (24 atoms, 12 k-points) on 4 vCPUs (AMD EPYC), summing to 5.8 min.", "Our DFT code, r²SCAN DFPT permittivity and Born charges with their ground state (8 atoms, 5×5×5 k-mesh, further k-points of its own for the field's response): 23 s on 4 vCPUs (AMD EPYC).", "phono3py and FourPhonon, phonon Boltzmann transport with three-phonon scattering and randomly sampled four-phonon processes, after a fit of force constants to given forces (8 atoms, 1,331 three-phonon q-points): 55 s on 16 vCPUs (AMD EPYC)."]}}